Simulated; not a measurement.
{"formula": "EuCN2", "space_group": "Pnma", "property": "magnetic ground state among collinear orders", "method": {"name": "r²SCAN", "program": "dft", "known_error": "On compounds whose moments are Eu's in our tests, it told rightly whether a magnet has a net moment or is an antiferromagnet in 40 of 65, gave a net moment to 25 of the 51 antiferromagnets, and gave moments to all 6 that have no magnetic order. Its competing phases and elements may have used any of our builds. Put on one zero, their energies agreed within 0.13 meV per atom in nine of ten, but about one magnetic run in fifty ended in another state."}, "notes": ["The moments are spins alone, and a site's is that within a sphere whose radius is about 0.4 of its atom's shortest bond.", "r²SCAN can make the volume of a compound of divalent Eu 5% too small.", "r²SCAN puts europium's filled 4f states too high, so the real gap may be much wider than r²SCAN's."], "caution": "Some of these results are doubtful; see the notes after them.", "values": {"magnetic_order": "ferromagnetic", "kind_of_order_is_decided_in_this_method": true, "net_moment_μB_per_formula_unit": 7.0, "magnetisation_T": 1.27, "site_moments_μB": {"Eu": 6.74}, "list_of_orders": [{"order": "parallel spins", "energy_meV_per_magnetic_atom": 0}, {"order": "spins opposed in none of the Eu–Eu pairs at 3.89 Å, none at 3.95 Å and all at 4.41 Å", "energy_meV_per_magnetic_atom": 4.6}, {"order": "spins opposed in none of the Eu–Eu pairs at 3.89 Å, half at 3.95 Å and half at 4.41 Å", "energy_meV_per_magnetic_atom": 5.5}, {"order": "spins opposed in none of the Eu–Eu pairs at 3.89 Å, none at 3.95 Å and half at 4.41 Å", "energy_meV_per_magnetic_atom": 5.9}, {"order": "spins opposed in all of the Eu–Eu pairs at 3.89 Å, half at 3.95 Å and half at 4.41 Å", "energy_meV_per_magnetic_atom": 12.6}]}, "structure": {"cell": {"a": 12.236, "b": 3.892, "c": 5.397}, "sites": [["Eu", "4c", 0.1319, 0.25, 0.1108], ["C", "4c", 0.3783, 0.25, 0.1125], ["N", "4c", 0.3291, 0.25, 0.9128], ["N", "4c", 0.4245, 0.25, 0.3151]], "relaxed_in": "r²SCAN", "starting_structure": "a calculated one from the Materials Project"}, "ground_state": {"method": "r²SCAN", "program": "dft", "energy_above_hull_meV_per_atom": 0}, "notes_on_the_results": {"notes": ["By their coarse meshes of k-points, the list's energies can be several meV off.", "This is the lowest state found from 14 collinear starts. The list's distances and energies, per Eu, are from rougher runs with fewer k-points, on the structure relaxed from parallel spins. With the full k-points, and relaxed only where that promised a gain, the best other state lies 4.5 meV per Eu higher. The list leaves out further states, from +7.1 up."]}}